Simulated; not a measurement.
{"formula": "IrGe2", "space_group": "I4/mcm", "property": "relaxed structure and formation energy", "method": {"name": "r²SCAN", "program": "our DFT code", "known_error": "On alloys and other crystals with few anions or none in our tests, it missed measured formation enthalpies by 0.05 eV per atom and volumes by 1.5% on average. Its competing phases and elements may have used any of our builds. Put on one zero, their energies agreed within 0.13 meV per atom in nine of ten, but about one magnetic run in fifty ended in another state."}, "notes": ["The values with spin–orbit coupling rest on a further run, with no atom moved. All the others leave it out. In our tests on six compounds, our DFT code and VASP differed by 0.01 eV per atom on average in the coupling's effect on the formation energy.", "The hull is built from a list of measured and predicted phases of these elements, in the same method. Most of those were relaxed by a learned potential and then loosely by DFT, which in a few left the potential's cell as it was.", "In our tests the cohesive energies of 22 transition metals missed by 0.4 eV per atom on average, and a compound carries its elements' errors in proportion.", "The states at the Fermi level are averaged over about 0.1 eV.", "The formation energy is relative to fcc Ir and diamond Ge."], "structure": {"cell": {"a": 5.865, "c": 5.543}, "sites": [["Ir", "4a", 0, 0, 0.25], ["Ge", "8h", 0.1509, 0.6509, 0]], "relaxed_in": "r²SCAN", "before_relaxation": {"source": "a guess, made by putting other elements into a known structure and scaling its cell", "space_group": "I4/mcm", "cell": {"a": 6.097, "c": 5.228}, "sites": [["Ir", "4a", 0, 0, 0.25], ["Ge", "8h", 0.158, 0.658, 0]]}}, "values": {"formation_energy_eV_per_atom": -0.115, "energy_above_hull_meV_per_atom": 152, "cohesive_energy_eV_per_atom": 5.08, "band_gap_eV": 0.0, "states_at_fermi_level_per_eV_per_atom": 0.29, "unenhanced_sommerfeld_coefficient_mJ_per_K2_per_mol_of_atoms": 0.69, "density_g_per_cm3": 11.76, "volume_Å3_per_atom": 15.89, "magnetic_order": "none", "formation_energy_with_spin_orbit_eV_per_atom": -0.098, "band_gap_with_spin_orbit_eV": 0.0, "states_at_fermi_level_with_spin_orbit_per_eV_per_atom": 0.27, "dimensions_of_bonding": 3, "is_polar": false, "nearest_neighbours_Å": {"Ge–Ge": 2.5, "Ir–Ge": 2.63}, "neighbours": {"Ir": "8 Ge at 2.63 Å and 2 Ir at 2.77 Å", "Ge": "1 Ge at 2.50 Å and 4 Ir at 2.63 Å"}, "lowest_mixture_of_other_formulas": [{"formula": "Ir4Ge5", "space_group": "P-4c2", "share_of_atoms": 0.75, "formation_energy_eV_per_atom": -0.355, "structure_is_from": "the Materials Project"}, {"formula": "Ge", "share_of_atoms": 0.25}], "energy_above_that_mixture_meV_per_atom": 152}, "notes_on_the_results": {"notes": ["DFT reaches this structure both by itself and after a learned potential has taken the relaxation's first steps. No distortion of lower symmetry was looked for, except any that an order of spins or orbitals brings, so the crystal may be unstable against one.", "Another structure of this formula, one built by analogy in space group Cmce, lies 110 meV per atom below the crystal. That structure has a formation energy of −0.224 eV per atom and 16.4 Å³ per atom, and is listed with 12 atoms in its primitive cell. On its own mesh of k-points, that structure's gap is zero in r²SCAN.", "No lower state came from starting with parallel spins."]}, "run_times": {"relaxation_and_ground_state": ["The learned potential PET-MAD, first guess at the structure, which DFT may not use (6 atoms): 14 s on 4 vCPUs (AMD EPYC).", "Our DFT code, r²SCAN single point, 6 runs (6 atoms): from 6 s (7×7×7 k-mesh, light settings) to 10 s (864 k-points) on 4 vCPUs (AMD EPYC), summing to 49 s.", "Our DFT code, r²SCAN relaxation, 2 runs (6 atoms): 10 s (192 k-points, 5 steps) and 11 s (8×8×8 k-mesh, 6 steps) on 4 vCPUs (AMD EPYC).", "Our DFT code, r²SCAN single point with band energies (6 atoms, 8×8×8 k-mesh, bands at 216 k-points): 16 s on 4 vCPUs (AMD EPYC).", "Our DFT code, r²SCAN single point with density of states (6 atoms, 192 k-points, 1,536-point k-mesh for the density of states): 11 s on 4 vCPUs (AMD EPYC).", "Our DFT code, r²SCAN+SOC single point with density of states (6 atoms, 192 k-points, 1,536-point k-mesh for the density of states): 11 s on 16 vCPUs (AMD EPYC).", "Together these used 10 vCPU-minutes."]}}